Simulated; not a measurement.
{"subject": "Segregation of Ru in place of Al to the coincidence interface of RuAl(110) with Si-terminated 3C-SiC(111)", "series": ["Guests in place of Al at the coincidence interface of RuAl(110) with Si-terminated 3C-SiC(111), in which the guest changes", "Ru in place of Al at the interfaces of RuAl (CsCl type), in which the other material or the faces that meet changes"], "method": "Plane-wave PAW r²SCAN, at a cutoff of 450 eV, with no spin–orbit coupling, zero-point energy or entropy. The periodic cell has 316 sites and one guest for every 1.64 nm² of the interface, 12.3 Å from its images. Its size is fixed, and its second interface, whose atoms are held, is 12.6 Å away across the RuAl. The learned potential PET-MAD proposed forms at the interface from 101 starts. r²SCAN relaxed 7 of those forms, mostly the likeliest to be lowest. The perfect crystal, in a cell of 128 sites, was searched likewise. A guest beside a vacancy wasn't tried, and a large one may lie lower there. Nor was it tried on the sites of the SiC or inside that, where it may lie lower. Relaxations ran to 0.015 eV/Å, looser than the program's default, on 3 k-points with a Gaussian smearing of 0.25 eV. Each energy is a single point on 15 k-points, at a smearing of 0.15 eV, with a search for lower electronic states, extrapolated to no smearing. In those the program solves a few k-points and interpolates to the rest, which isn't its default, and the search's trials take a coarser mesh. The other cells' meshes are about as dense. The other methods are such single points on r²SCAN's lowest structures, scaled to their own volume of RuAl: PBEsol (390 eV, lengths × 0.9975) and RPBE (390 eV, lengths × 1.0131). Neighbours are an element's atoms up to 1.25 times as far as its nearest. A segregation energy is a form's energy less that of the guest's lowest form in the perfect crystal, so a negative one means that the interface binds it. Whether the guest would dissolve or precipitate isn't tested.", "known_errors": "In our tests on 6 cases at interfaces, twice the area moved the lowest segregation energy by 0.04 eV on average (8% of the mean size, and at most 0.11 eV), and the change in the work of separation by 0.07 eV on average (8% of the mean size, and at most 0.18 eV). Harder searches on other potentials found a form over 0.05 eV lower, in the bulk or at the interface, in none of 20 random cases, and on the faces in 4 of 20. None of those tests had a compound wire or SiO2. ", "lab_check": "Too few measurements could be compared to pass or fail our segregation energies at interfaces. Against the only one, a loosely measured enthalpy at Al's interface with Al₂O₃, r²SCAN bound the guest too weakly, by 57% of the measured size.", "clean_interface": {"method": "r²SCAN", "surface_cells_of_wire_and_partner": [13, 20], "angle_between_their_shortest_lattice_vectors_deg": 16.1, "wire_strain_percent": 0, "partner_principal_strains_percent": [0.8, -1.3], "wire_thickness_A": 12.6, "partner_thickness_A": 10.4, "wire_atoms_in_a_full_layer": 26, "wire_atoms_added_at_the_interface": 0, "wires_outer_layers": [{"atoms": 26, "spacing_from_the_partners_first_layer_A": 2.27}], "pairs_across_the_interface": {"Al-C": {"shortest_A": 3.01}, "Al-Si": {"shortest_A": 2.57, "within_2.78_A": {"pairs_per_nm2": 5.5, "mean_A": 2.66}}, "Ru-C": {"shortest_A": 2.39, "within_2.66_A": {"pairs_per_nm2": 2.4, "mean_A": 2.45}}, "Ru-Si": {"shortest_A": 2.36, "within_3.08_A": {"pairs_per_nm2": 14.7, "mean_A": 2.55}}}, "work_of_separation_J_m2": 3.78, "work_of_parting_one_layer_within_the_wire_J_m2": 4.19, "found_by": "learned potentials' searches over translations and the number of the wire's formula units, with the lowest forms relaxed in r²SCAN. The orientation and termination were chosen, and the interface was kept sharp."}, "doubts": ["Some of these results are doubtful; see the notes after them."], "in_the_perfect_crystal": [{"form": "in place of Al", "r²SCAN": {"site_without_the_guest": {"neighbours": "8 Ru at a mean 2.58 Å and 6 Al at a mean 2.98 Å", "Voronoi_volume_A3": 13.3}, "guest_to_neighbours_A": {"Ru": [2.59, 2.59, 2.59, 2.59, 2.59, 2.59, 2.6, 2.6], "Al": [2.99, 2.99, 2.99, 2.99, 2.99, 2.99]}, "guest_Voronoi_volume_A3": 13.4, "largest_move_of_the_host_A": 0.03, "guest_Bader_charge_e": 0.07, "guest_Hirshfeld_moment_muB": 1.43}, "PBEsol": {"guest_Hirshfeld_moment_muB": 1.18}, "RPBE": {"guest_Hirshfeld_moment_muB": 1.31}}], "at_the_interface": [{"form": "in place of Al, 1.4 Å from the plane", "such_places_per_nm2": 0.61, "r²SCAN": {"site_without_the_guest": {"neighbours": "6 Ru at a mean 2.52 Å, 1 Si at a mean 2.57 Å and 4 Al at a mean 2.92 Å", "Voronoi_volume_A3": 13.6}, "guest_to_neighbours_A": {"Si": [2.39], "Ru": [2.49, 2.54, 2.54, 2.55, 2.57, 2.59], "Al": [2.89, 2.94, 2.94, 3.01]}, "guest_Voronoi_volume_A3": 13.6, "largest_move_of_the_host_A": 0.08, "guest_Bader_charge_e": -0.43, "guest_Hirshfeld_moment_muB": 0.01, "segregation_energy_eV": -0.56}, "PBEsol": {"guest_Hirshfeld_moment_muB": 0.0}, "RPBE": {"guest_Hirshfeld_moment_muB": 0.0}}, {"form": "in place of Al, 1.3 Å from the plane", "such_places_per_nm2": 0.61, "r²SCAN": {"site_without_the_guest": {"neighbours": "6 Ru at a mean 2.59 Å, 2 Si at a mean 2.94 Å, 4 Al at a mean 2.93 Å and 3 C at a mean 3.64 Å", "Voronoi_volume_A3": 14.4}, "guest_to_neighbours_A": {"Si": [2.4], "Ru": [2.52, 2.56, 2.56, 2.62, 2.7, 2.74], "Al": [2.87, 3.01, 3.03, 3.06], "C": [3.06, 3.67, 3.68]}, "guest_Voronoi_volume_A3": 14.4, "largest_move_of_the_host_A": 0.19, "guest_Bader_charge_e": -0.31, "guest_Hirshfeld_moment_muB": 0.91, "segregation_energy_eV": -0.26}}, {"form": "in place of Al, 1.3 Å from the plane", "such_places_per_nm2": 0.61, "r²SCAN": {"site_without_the_guest": {"neighbours": "6 Ru at a mean 2.55 Å, 3 Si at a mean 3.08 Å, 4 Al at a mean 2.94 Å and 3 C at a mean 3.65 Å", "Voronoi_volume_A3": 14.1}, "guest_to_neighbours_A": {"Ru": [2.44, 2.53, 2.55, 2.58, 2.63, 2.66], "Si": [2.46], "Al": [2.87, 2.99, 3.03, 3.03], "C": [3.34, 3.47, 3.92, 4.05]}, "guest_Voronoi_volume_A3": 14.0, "largest_move_of_the_host_A": 0.18, "guest_Bader_charge_e": -0.28, "guest_Hirshfeld_moment_muB": 0.59, "segregation_energy_eV": -0.11}}, {"form": "in place of Al, 1.3 Å from the plane", "such_places_per_nm2": 0.61, "r²SCAN": {"site_without_the_guest": {"neighbours": "6 Ru at a mean 2.56 Å, 1 Si at a mean 2.63 Å, 4 Al at a mean 2.90 Å and 3 C at a mean 3.65 Å", "Voronoi_volume_A3": 14.1}, "guest_to_neighbours_A": {"Si": [2.42], "Ru": [2.5, 2.53, 2.56, 2.61, 2.64, 2.71], "Al": [2.83, 2.89, 3.0, 3.0], "C": [3.26, 3.58, 3.79]}, "guest_Voronoi_volume_A3": 14.1, "largest_move_of_the_host_A": 0.32, "guest_Bader_charge_e": -0.31, "guest_Hirshfeld_moment_muB": 0.8, "segregation_energy_eV": -0.02}}, {"form": "in place of Al, 1.3 Å from the plane (the roomiest site)", "such_places_per_nm2": 0.61, "r²SCAN": {"site_without_the_guest": {"neighbours": "6 Ru at a mean 2.61 Å, 2 Si at a mean 2.88 Å, 4 Al at a mean 2.89 Å and 3 C at a mean 3.65 Å", "Voronoi_volume_A3": 14.5}, "guest_to_neighbours_A": {"Si": [2.42], "Ru": [2.53, 2.58, 2.59, 2.62, 2.68, 2.91], "Al": [2.81, 2.85, 2.99, 3.0], "C": [3.18, 3.56, 3.9]}, "guest_Voronoi_volume_A3": 14.5, "largest_move_of_the_host_A": 0.14, "guest_Bader_charge_e": -0.37, "guest_Hirshfeld_moment_muB": 0.43, "segregation_energy_eV": -0.01}}, {"form": "in place of Al, 1.2 Å from the plane", "such_places_per_nm2": 0.61, "r²SCAN": {"site_without_the_guest": {"neighbours": "6 Ru at a mean 2.59 Å, 3 Si at a mean 3.01 Å, 4 Al at a mean 2.97 Å and 1 C at a mean 3.07 Å", "Voronoi_volume_A3": 14.4}, "guest_to_neighbours_A": {"Si": [2.5, 2.94, 3.1], "Ru": [2.51, 2.57, 2.58, 2.66, 2.68, 2.91], "C": [2.84], "Al": [3.0, 3.04, 3.05, 3.06]}, "guest_Voronoi_volume_A3": 14.5, "largest_move_of_the_host_A": 0.31, "guest_Bader_charge_e": -0.15, "guest_Hirshfeld_moment_muB": 0.94, "segregation_energy_eV": 0.03}}, {"form": "in place of Al, 3.4 Å from the plane (the tightest site)", "such_places_per_nm2": 0.61, "r²SCAN": {"site_without_the_guest": {"neighbours": "8 Ru at a mean 2.57 Å and 6 Al at a mean 2.97 Å", "Voronoi_volume_A3": 13.1}, "guest_to_neighbours_A": {"Ru": [2.57, 2.58, 2.58, 2.59, 2.59, 2.6, 2.6, 2.62], "Al": [2.92, 2.93, 2.95, 2.99, 3.0, 3.01]}, "guest_Voronoi_volume_A3": 13.3, "largest_move_of_the_host_A": 0.1, "guest_Bader_charge_e": 0.06, "guest_Hirshfeld_moment_muB": 1.42, "segregation_energy_eV": 0.15}}], "lowest_form": {"segregation_energy_eV": {"r²SCAN": -0.56, "PBEsol": -0.86, "RPBE": -0.73}, "agreement": "The methods agree on the sign. In r²SCAN, PBEsol and RPBE the interface binds the guest. They span 0.30 eV, or 35% of the largest."}, "cohesion": {"method": "The cell is parted between its two materials by 13 Å of vacuum, with a dipole correction, and relaxed. The change in the work of separation is the guest's energy on the faces less that in its lowest form at the interface (Rice and Wang's measure), so a positive one strengthens it and a negative one embrittles it. This is ideal brittle parting, with no plasticity, and it matters only as far as the guest gathers there. r²SCAN relaxed 4 of the potential's forms on the faces. The two materials stay joined at the cell's second interface.", "lab_check": "This sort missed its lab check, of the sign of a guest's effect on adhesion. With the guest in the lowest form that counted on either face, r²SCAN (in some cases r²SCAN+rVV10) had the right sign in 12 of 13 cases where it lowers a measured adhesion, and in 6 of 11 where it raises one (3 of 11 before we found values on oxides' faces unsound, and stopped counting them). With the guest kept on the wire's face those were 9 of 13 and 9 of 11. Most of the measurements are loose, and a bare face can be far more reactive than a real one.", "doubts": ["Some of these results are doubtful; see the notes after them."], "with_the_guest_on_the_face_of_the_wire": {"form": "in place of Al, 2.0 Å beneath the outermost plane of the face of RuAl", "r²SCAN": {"site_without_the_guest": {"neighbours": "8 Ru at a mean 2.58 Å and 6 Al at a mean 2.97 Å", "Voronoi_volume_A3": 13.2}, "guest_to_neighbours_A": {"Ru": [2.57, 2.57, 2.6, 2.6, 2.6, 2.6, 2.63, 2.63], "Al": [2.91, 2.92, 2.99, 2.99, 3.01, 3.03]}, "guest_Voronoi_volume_A3": 13.4, "largest_move_of_the_host_A": 0.06, "guest_Bader_charge_e": 0.08, "guest_Hirshfeld_moment_muB": 1.4, "change_in_work_function_eV": 0.0, "segregation_energy_eV": -0.11}, "PBEsol": {"guest_Hirshfeld_moment_muB": 1.19}, "RPBE": {"guest_Hirshfeld_moment_muB": 1.29}, "change_in_work_of_separation_eV_per_guest": {"r²SCAN": 0.45, "PBEsol": 0.75, "RPBE": 0.64}, "at_this_coverage": {"r²SCAN": {"J_m2": 0.04, "percent_of_the_clean_work": 1.2}}, "agreement": "The methods agree on the sign. In r²SCAN, PBEsol and RPBE it raises the work of separation of the interface. They span 0.30 eV, or 40% of the largest."}, "with_the_guest_on_the_face_of_the_other_material": {"form": "1.6 Å beyond the outermost plane of the face of SiC, with one Al site left empty on the other face", "r²SCAN": {"site_without_the_guest": {"neighbours": "6 Ru at a mean 2.58 Å and 4 Al at a mean 2.97 Å"}, "guest_to_neighbours_A": {"Si": [2.32, 2.32, 2.33], "C": [2.38]}, "largest_move_of_the_host_A": 0.22, "guest_Bader_charge_e": -0.85, "guest_Hirshfeld_moment_muB": 0.84, "change_in_work_function_eV": -0.21, "segregation_energy_eV": 1.26}, "PBEsol": {"guest_Hirshfeld_moment_muB": 0.7}, "RPBE": {"guest_Hirshfeld_moment_muB": 0.77}, "change_in_work_of_separation_eV_per_guest": {"r²SCAN": 1.82, "PBEsol": 2.27, "RPBE": 1.69}, "at_this_coverage": {"r²SCAN": {"J_m2": 0.18, "percent_of_the_clean_work": 4.7}}, "agreement": "The methods agree on the sign. In r²SCAN, PBEsol and RPBE it raises the work of this parting, which isn't the easiest. They span 0.58 eV, or 26% of the largest."}, "notes_on_the_results": {"doubts": ["In r²SCAN, PBEsol and RPBE, on the faces, the cell without the guest is magnetic, and the guest can change its moments."]}}, "structure": {"about": "The lowest form at the interface, relaxed in r²SCAN, in Å, from the guest outwards. The interface is normal to z.", "cell": [[-8.948, 8.436, 0.0], [-5.965, -12.655, 0.0], [-0.541, -0.177, 22.971]], "atoms": "Ru 0.00 0.00 0.00; Si -0.17 0.01 2.38; Ru -1.34 -2.10 0.12; Ru -1.47 0.09 -2.06; Ru 1.49 -2.06 0.07; Ru 1.34 2.17 0.15; Ru 1.51 0.07 -2.08; Ru -1.41 2.17 0.11; Al -2.89 0.10 0.01; Al 2.94 0.01 -0.02; Al 0.00 -2.07 -2.09; Al 0.04 2.19 -2.07; C 1.06 1.29 3.08; C 0.34 -1.65 3.11; C -1.92 0.41 3.02; Si 2.06 -2.05 2.37; Si 2.78 0.92 2.43; Si -0.95 -2.84 2.41; Si 0.64 2.98 2.37; Si -2.35 2.11 2.34; Si -3.20 -0.91 2.40; Al -2.95 -2.05 -1.99; Al 3.01 -2.06 -2.00; Al 0.02 0.07 -4.17; Al 2.98 2.17 -1.94; Al -2.97 2.21 -1.94; Al 0.01 -4.27 0.05; Al 0.06 4.38 -0.03; C 3.30 -0.79 3.05; C -1.13 3.43 2.97; Ru -4.32 -2.09 0.32; Ru -1.49 -2.03 -4.12; Ru -4.41 0.09 -1.98; Ru 1.52 -2.05 -4.11; C -2.65 -2.51 3.17; Ru -1.44 -4.17 -2.06; Ru -1.49 2.17 -4.10; Ru 4.31 2.21 0.58; Ru 1.51 -4.20 -1.99; Ru 1.53 2.18 -4.11; Ru 4.49 0.11 -1.97; Ru 4.49 -2.05 0.14; Ru -1.46 4.29 -2.05; Ru -4.37 2.36 0.55; Ru 1.50 4.29 -2.08; Al -2.89 -4.17 -0.04; Al 2.96 -4.15 0.03; Al 3.04 0.06 -4.13; Al -2.99 0.07 -4.17; Al 2.89 4.31 -0.05; Si 1.09 1.28 4.96; Al -2.86 4.39 -0.03; Si 0.35 -1.65 4.97; Si -1.90 0.43 4.92; C 2.59 -3.74 3.06; C 4.10 2.14 2.98; C -0.43 -4.55 3.06; C 1.86 4.25 3.06; C -4.11 2.56 2.95; Si 1.30 -4.94 2.48; Si 5.02 -1.28 2.36; C -4.91 -0.40 3.08; Al -5.82 0.04 0.01; Si 3.60 3.86 2.45; C 1.60 -0.40 5.60; C -0.65 1.71 5.55; Al 0.03 -4.16 -4.15; Si -3.92 -3.68 2.43; C -1.38 -1.24 5.60; Si -1.62 5.19 2.39; Al 5.97 0.06 0.06; Al 0.02 4.30 -4.17; Si 3.32 -0.81 4.94; Si -5.39 1.27 2.44; Si -1.13 3.40 4.90; Si -2.64 -2.51 5.00; Ru -4.46 -2.02 -4.08; Ru -4.46 -4.12 -2.03; Ru -1.46 0.07 -6.23; Ru 4.51 -2.04 -4.06; Ru -4.46 2.17 -4.08; Ru 1.53 0.07 -6.24; Ru 4.49 -4.17 -1.98; Ru 4.49 2.18 -4.08; Si 4.32 -4.14 2.40; Ru -1.53 -6.28 0.04; Si -1.65 -5.82 2.35; Ru 4.47 4.25 -2.03; Al -5.92 -2.01 -1.90; Al 0.02 -2.04 -6.22; C 2.36 2.54 5.56; Si 5.87 1.66 2.38; Si 1.34 5.95 2.39; Al -2.96 -4.14 -4.14; Al 3.01 -4.15 -4.12; C 0.86 -3.35 5.59; Al 0.02 2.18 -6.21; Ru -1.41 6.44 0.23; Ru 1.53 6.43 0.06; Al 0.04 -6.30 -1.99; Si -5.98 -1.76 2.31; Al -2.98 4.29 -4.12; Al 5.98 2.20 -1.93; Ru 1.54 -6.47 0.63; C -3.63 0.85 5.55; Al 3.01 4.30 -4.17; Si 2.59 -3.76 4.95; Al 0.00 6.44 -2.00; Si 4.09 2.12 4.93; Si -0.41 -4.58 4.95; Si 1.85 4.24 4.94; Si -4.12 2.54 4.91; Si -4.88 -0.41 4.95; C 6.29 -0.02 3.05; C -3.38 -5.41 3.04; C -0.35 6.32 3.18; C -3.37 5.50 3.08; Al 3.02 -2.05 -6.19; Al -2.98 -2.03 -6.24; C 3.83 -2.50 5.57; Al 3.02 -6.27 -1.89; C 4.58 0.43 5.56; Al -5.95 0.07 -4.10; Al -2.98 -6.25 -2.09; Al 2.99 2.19 -6.21; Al -2.98 2.17 -6.23; Al 5.98 0.08 -4.11; C 0.12 4.63 5.59; C -5.66 -3.42 3.09; C -2.88 3.80 5.54; C -2.13 -4.20 5.61; Al -2.93 6.43 -1.94; C -4.39 -2.10 5.58; C 1.83 -6.69 2.99; Ru 1.53 -6.26 -4.08; Ru -1.46 -6.26 -4.12; Ru 1.52 -4.15 -6.24; Ru -1.47 -4.14 -6.26; Ru 4.47 0.07 -6.21; Si 1.61 -0.40 7.48; Si -0.65 1.70 7.45; Ru -4.48 0.07 -6.23; Si -1.38 -1.24 7.47; Ru -1.48 4.29 -6.22; Ru 1.52 4.30 -6.25; Ru -1.47 6.42 -4.08; Ru 1.50 6.41 -4.13; Si 6.31 -0.01 4.93; C -0.13 0.02 8.08; Si -0.38 6.33 5.01; Si -3.38 -5.44 4.94; Si -3.38 5.50 4.95; C -1.14 -7.53 3.06; Si 2.36 2.53 7.46; Si -5.63 -3.39 4.95; Si 0.86 -3.36 7.48; Al 0.07 0.08 -8.32; Si -0.94 7.91 2.41; Si -3.62 0.84 7.45; Si 0.57 -7.95 2.43; Al -0.08 -8.37 -0.07; C 3.09 -5.47 5.54; C 5.35 3.38 5.51; C 0.11 -6.29 5.56; C 3.10 5.51 5.57; Si 1.82 -6.71 4.94; Al 0.00 8.58 0.01; C 2.11 -2.10 8.10; C 0.62 2.94 8.10; C 2.88 0.86 8.11; C -0.86 -2.93 8.10; C -2.39 2.11 8.07; Ru 1.53 -2.07 -8.32; C -3.11 -0.85 8.09; Ru -4.45 -4.13 -6.25; Ru 1.54 -8.36 -1.95; Ru -1.47 2.19 -8.33; Ru 4.50 -4.16 -6.23; Ru -1.45 -2.04 -8.37; Al -2.93 0.08 -8.24; Ru 1.49 2.22 -8.33; Si 3.84 -2.51 7.46; Si 4.59 0.42 7.47; Ru 7.48 2.20 -4.07; Si 0.12 4.64 7.48; Al 0.03 -6.25 -6.22; Ru 4.50 4.30 -6.26; Al -5.94 -2.03 -6.21; Si -2.87 3.80 7.44; Si -2.12 -4.20 7.48; Al 2.98 0.08 -8.36; Al 5.99 2.18 -6.19; Si -4.37 -2.11 7.46; Ru -1.48 8.58 -1.98; Al 0.01 6.41 -6.23; C -2.13 6.75 5.59; Si -1.14 -7.56 4.94; Al 0.03 -8.37 -4.11; Al 3.00 -6.26 -6.23; Al 0.00 -4.14 -8.37; Al -0.01 4.32 -8.31; Al -2.96 6.40 -6.20; Al 3.01 6.41 -6.24; Al 0.02 8.52 -4.12; C 0.87 7.60 5.61; C 3.62 3.80 8.06; C 5.10 -1.28 8.10; C 1.36 -5.06 8.11; Ru 4.49 -2.06 -8.32; C -1.63 5.05 8.09; Ru 4.47 2.19 -8.29; Ru -4.48 -1.99 -8.40; C -3.86 -3.79 8.10; Ru -4.46 2.16 -8.39; Si 5.34 3.37 7.43; Si 3.09 -5.48 7.45; C -5.36 1.26 8.06; Si 3.10 5.50 7.46; Si 0.11 -6.31 7.46; Al -2.95 -4.14 -8.36; Al 3.03 -4.16 -8.34; Al -2.97 4.29 -8.32; Al 3.02 4.31 -8.39; Si -0.14 0.03 9.97; C 5.84 1.69 8.08; C 1.38 5.91 8.09; C -1.62 -5.90 8.10; Al 5.92 0.07 -8.24; C 1.14 -9.68 2.91; C -4.62 4.23 8.06; Al -6.03 0.09 -8.27; C -6.10 -1.69 8.05; Si -2.12 6.75 7.47; C 2.32 -8.42 5.53; Si 2.10 -2.09 9.98; Si -0.85 -2.91 9.99; Si 0.62 2.92 10.00; Si -2.39 2.11 9.96; Si 2.87 0.83 10.03; Ru 1.42 -10.38 0.43; Ru -1.47 0.15 -10.38; Si -3.11 -0.84 10.00; Ru 1.49 -8.36 -6.22; Al 0.11 -1.97 -10.34; Ru 1.49 -6.23 -8.36; Ru -1.46 -6.25 -8.39; Ru 1.45 0.11 -10.50; Al -0.01 2.23 -10.40; Ru -1.48 6.43 -8.34; Ru 1.52 6.40 -8.37; Ru -1.47 8.52 -6.21; Si 0.87 7.60 7.47; C -1.88 0.44 10.55; C 1.15 1.23 10.62; C 0.38 -1.63 10.63; Si 1.12 -9.71 4.88; Al 3.04 -2.03 -10.31; Al 2.95 2.16 -10.34; Al -2.88 -2.04 -10.41; Al -2.98 2.17 -10.41; C 3.39 -0.88 10.58; C -1.13 3.32 10.61; Ru -4.42 -0.04 -10.31; C -2.59 -2.58 10.61; Si 3.61 3.82 9.96; C -1.40 9.71 5.54; Si -1.59 5.03 10.00; Si 5.12 -1.27 10.01; Si 1.38 -5.12 10.02; Ru 4.45 0.05 -10.45; Si -3.87 -3.79 9.99; C 0.61 -8.01 8.05; Ru -1.42 4.31 -10.44; Si -5.35 1.22 9.98; Ru 7.47 2.16 -8.32; C -0.87 8.02 8.07; Ru 1.48 -4.14 -10.58; Ru 1.56 4.33 -10.52; Si 2.33 -8.43 7.43; C 1.88 4.21 10.54; Ru -1.41 -4.09 -10.70; C -0.39 -4.62 10.63; C 2.57 -3.79 10.67; C -4.84 -0.45 10.56; C -4.16 2.53 10.60; Si 1.36 5.91 9.98; C 4.15 2.13 10.71; Si 5.88 1.67 9.98; Si -1.63 -5.92 9.98; Si -4.60 4.21 9.95; Si -6.08 -1.67 9.93; Al 0.04 -8.37 -8.39; Al 0.06 8.51 -8.32; Ru -4.47 -4.07 -10.46; Al 5.94 2.19 -10.30; Al 0.00 -6.35 -10.40; Al 0.02 6.45 -10.39; Ru 4.54 4.19 -10.56; Ru 4.50 -4.20 -10.59; Al -6.04 -2.14 -10.46; C -0.35 6.32 10.53; Si -1.38 9.70 7.44; C -3.34 5.42 10.66; C -5.59 -3.36 10.58; C -3.35 -5.48 10.66; Al 2.94 -6.24 -10.38; Al -2.99 6.36 -10.32; Al 3.05 6.43 -10.36; C 1.87 -6.84 10.59; Si 0.61 -8.06 9.95; Si -0.86 8.02 9.97; C -1.11 -7.58 10.60; Ru -1.65 8.52 -10.32; Ru 1.64 -8.40 -10.50; C -2.57 8.42 10.55; C 1.14 -9.72 10.57"}, "notes_on_the_results": {"doubts": ["In r²SCAN, at the interface, the cell without the guest is magnetic, which may be an artefact."]}, "run_times": ["relaxations with the learned potential PET-MAD, which propose the guest's sites, 3 runs (128 to 316 atoms): 71 to 779 s each on 16 vCPUs (AMD EPYC).", "r²SCAN relaxation, 3 runs (128 atoms): 93 to 236 s each on 8 vCPUs (AMD EPYC).", "r²SCAN single point, with a search for lower electronic states, in the DFT code (128 atoms): 162 s on 16 vCPUs (AMD EPYC).", "r²SCAN single point, with a search for lower electronic states, in the DFT code, 20 runs (128 to 316 atoms): 31 to 324 s each on one H200.", "PBEsol stresses of the perfect crystal, for its lattice, in the DFT code (2 atoms): 5 s on 16 vCPUs (AMD EPYC).", "PBEsol single point, with a search for lower electronic states, in the DFT code (128 atoms): 155 s on 16 vCPUs (AMD EPYC).", "PBEsol single point, with a search for lower electronic states, in the DFT code, 2 runs (128 to 316 atoms): 22 to 48 s each on one H100.", "RPBE stresses of the perfect crystal, for its lattice, in the DFT code (2 atoms): 5 s on 16 vCPUs (AMD EPYC).", "RPBE single point, with a search for lower electronic states, in the DFT code (128 atoms): 153 s on 16 vCPUs (AMD EPYC).", "RPBE single point, with a search for lower electronic states, in the DFT code, 2 runs (128 to 316 atoms): 21 to 50 s each on one H100.", "r²SCAN relaxation, 11 runs (316 atoms): 16 to 91 s each on one H200.", "r²SCAN relaxation, 10 runs (316 atoms): 282 to 1,583 s each on 16 vCPUs (AMD EPYC, Intel Xeon).", "PBEsol single point, with a search for lower electronic states, in the DFT code, 5 runs (316 atoms): 29 to 42 s each on one H200.", "RPBE single point, with a search for lower electronic states, in the DFT code, 5 runs (316 atoms): 34 to 41 s each on one H200.", "r²SCAN relaxation, 2 runs (316 atoms): 67 s each on one H100.", "r²SCAN single point, with a search for lower electronic states, in the DFT code, 2 runs (316 atoms): 135 to 150 s each on one H100."]}